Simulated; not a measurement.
{"formula": "Cu12ZnGe3", "space_group": "P4/mmm", "property": "plasma frequency and Fermi velocity", "method": {"name": "r²SCAN", "program": "The DFT code and BoltzTraP2 26.3.1", "known_error": "In our tests on 28 metals, its plasma frequencies missed the measured ones by 13% in the median and were mostly too high, most of all in the magnets Fe and FeSn, at 1.7 and 2.6 times the measured."}, "notes": ["BoltzTraP2 interpolated the bands from 4563 irreducible k-points. The sums over the Fermi surface are at 300 K, without spin–orbit coupling. The plasma frequency is Drude's, unscreened. All electrons are taken to have one mean free path λ, which isn't calculated. Correlations that make electrons heavier are left out."], "values": {"plasma_frequency_eV": 7.24, "rms_fermi_velocity_1e5_m_per_s": 9.16, "resistivity_times_mean_free_path_1e-16_ohm_m2": 8.88, "lowest_plasma_frequency_eV": 6.85, "highest_plasma_frequency_eV": 7.43, "resistivity_times_mean_free_path_along_best_axis_1e-16_ohm_m2": 8.23, "resistivity_times_mean_free_path_along_worst_axis_1e-16_ohm_m2": 10.5}, "structure": {"cell": {"a": 3.659, "c": 14.642}, "sites": [["Cu", "1a", 0, 0, 0], ["Cu", "1b", 0, 0, 0.5], ["Cu", "2g", 0, 0, 0.2489], ["Cu", "4i", 0, 0.5, 0.1235], ["Cu", "4i", 0, 0.5, 0.3736], ["Zn", "1c", 0.5, 0.5, 0], ["Ge", "1d", 0.5, 0.5, 0.5], ["Ge", "2h", 0.5, 0.5, 0.2477]], "relaxed_in": "r²SCAN", "starting_structure": "a calculated one from the Alexandria database"}, "ground_state": {"method": "r²SCAN", "program": "dft", "energy_above_hull_meV_per_atom": 26, "magnetic_order": "none"}, "notes_on_the_results": {"notes": ["The plasma frequency is 7.43 eV in the ab plane and 6.85 along c, with a root mean square of 7.24. On their own k-mesh, these sums have 0.29 states per eV and atom at the Fermi level.", "The resistivity times λ is 8.23 × 10⁻¹⁶ Ω m² in the ab plane and 10.5 along c, with a harmonic mean of 8.88."]}, "run_times": {"this_property": ["r²SCAN single point with band energies, 21 runs (16 atoms, 256 k-points): from 7 s (bands at 56 k-points) to 39 s (bands at 320 k-points) on 16 vCPUs, summing to 9.5 min.", "BoltzTraP2, band interpolation and Boltzmann transport, 5 runs (16 atoms, 8 bands): from 12 s (56 irreducible k-points) to 37 s (1,710 irreducible k-points) on 4 vCPUs, summing to 94 s.", "BoltzTraP2, band interpolation and Boltzmann transport (16 atoms, 8 bands, 4,563 irreducible k-points): 5.5 min on 32 vCPUs (AMD EPYC).", "Together these used 5.6 vCPU-hours."]}}